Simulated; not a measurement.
{"material": "amorphous Sc₀.₇Ta₀.₃O₁.₈ on Si", "family": "amorphous insulators on silicon, germanium and other cubic channels", "design": {"channel": "Si", "host": "Sc", "guest": "Ta", "share": 0.3, "nitrogen": 0}, "what": "band alignment of amorphous Sc₀.₇Ta₀.₃O₁.₈ and Si(001), as the mean of 10 stacks", "method": "A stack is periodic, with two abrupt interfaces on Si(001), and has no native oxide, interlayer or hydrogen. No fixed charge is added. The insulator has just enough extra anions to take the electrons of the faces' cut bonds. The insulator was melted and quenched between the faces by the learned potential PET-MAD, with every mass set to 25 u, under restraints that keep the channel whole, its back bonds free of anions, the anions apart and the film unpolarised. Then r²SCAN relaxed it for up to about eight steps at one k-point, with the channel's inner planes held, and lined up the two sides by the potentials at their atoms. The insulator's edges are medians over 6 cells of the glass alone, which PET-MAD quenched and r²SCAN relaxed. They are from PBE0 with 1/ε∞ of exact exchange, in one snapshot of PET-MAD's zero-point and 300 K vibrations. The channel's edges are HSE06's at r²SCAN's lattice, with the valence edge raised as spin–orbit coupling raises r²SCAN's. The code is our DFT code, but for the channel's lattice and spin–orbit shift and the glass's ε∞, which are VASP's. VASP is version 6.6.1, in our patched build r9 for the channel, and our patched build r10 for the permittivity. Stacks and cells of the glass are tested by their structures, with limits of our own, and those that fail are left out of the means. A stack fails if no chain of bonds leads through its insulator, if it holds a molecule of N₂, or if it partly crystallised. A cell of the glass fails for either of the last two reasons, and also counts as partly crystallised if neighbouring cations' bond-order vectors q₆ overlap by over 0.5 on average. One with a bond between two anions is also run in r²SCAN on 2×2×2 k-points, and fails unless it has a gap of at least 0.5 eV there. Any that fail several tests are counted under only one. The method's own check against measurements was made without these tests. In 2 of the 6 cells of the glass that count, the conduction edge passes over a different number of empty levels in the snapshot than at rest, so its shift with the vibrations is partly a change of level. PET-MAD gives forces in two ways, as the gradient of its energy and by a quicker direct prediction, which needn't agree with it. The glass alone was quenched with the gradient. The stacks, and the glasses in the method's own check against measurements, were quenched with the direct forces. On average, the middles of the stacks' films are 92% as dense as the glass. The optical permittivity is from r²SCAN in VASP.", "check_against_measurements": {"summary": "This method failed its check, against internal photoemission from one group on 12 channels and photoemission from seven groups on silicon. Between channels, a change in the insulator's conduction edge over the channel's valence edge was 0.68 eV off (root mean square), where 0.5 was allowed and predicting no change gives 0.70. A change of insulator was 0.69 eV off for electrons, against 0.64, and 0.87 for holes, against 0.92. Without silica, both were about twice as far off as predicting no change. Against internal photoemission, the conduction edges of insulators other than silica lay 0.5 eV too low on silicon, on average, and 0.5 eV too high on germanium. Barriers for holes were 0.7 eV too high on average, and Al₂O₃'s and HfO₂'s on silicon 0.9 to 2.3 eV too high. Nine of the alloy channels weren't compared, SiGe among them. The channel's gap, which the barrier for electrons subtracts, is unchecked, as are the density, the permittivity and the bonds.", "properties": {}}, "caveats": ["The potential feels no long-range field, and it sets where the ions near the interface end up, and so the interface's dipole. Melting eight pairs again in r²SCAN moved their mean barriers by up to 0.7 eV, and the standard errors leave that out.", "A stack has a gap if r²SCAN gives it over 0.3 eV at its one k-point. The others are averaged in, and the mean is unsound if they are the majority.", "By our own rule, a cell is partly crystallised if its cations' strongest Bragg peak is over half a perfect crystal's. Glassy ones have 0.15 to 0.4 of it, and some lie between.", "The hybrid's gaps of these glasses can miss those of real films by about 2 eV either way. Silica's is 9.9 eV against a measured 8.9 (Afanas'ev and Stesmans, 2000)."], "against_photoemission": "This very pair wasn't compared. In the check's Sc₂O₃ on Si, the insulator's conduction edge over the channel's valence edge is 0.33 eV below one group's measured value, and the barrier for holes is 0.51 eV above what follows from that group's gap of the insulator. This design may miss by another amount.", "percent_of_stacks_with_a_gap": 100.0, "channel_gap_ev": 1.117, "values": {"electron_barrier_ev": 1.143, "hole_barrier_ev": 3.369, "insulator_gap_ev": 5.628, "density_g_cm3": 5.198, "optical_permittivity": 4.1}, "standard_errors_of_sampling": {"electron_barrier_ev": 0.109, "hole_barrier_ev": 0.099, "insulator_gap_ev": 0.103, "density_g_cm3": 0.066, "optical_permittivity": 0.043}, "standard_deviation_between_stacks_ev": 0.258, "with_the_glass_edges_from": {"r2scan": {"electron_barrier_ev": 0.538, "hole_barrier_ev": 2.526}, "hse06": {"electron_barrier_ev": 0.983, "hole_barrier_ev": 3.184}, "dielectric_dependent_pbe0_at_rest": {"electron_barrier_ev": 1.326, "hole_barrier_ev": 3.549}}, "tests_of_the_structures": {"stacks": {"calculated": 10, "passed": 10}, "cells_of_the_glass": {"calculated": 6, "passed": 6}}, "definitions": "The barrier for holes is the channel's valence edge less the insulator's, and that for electrons is the insulator's conduction edge less the channel's. By our own rule, the glass's valence edge passes over one filled level for every 20 anions, which in oxides usually puts it 0.2 to 0.7 eV under the highest, and with nitrogen can put it further. Its conduction edge passes over up to as many empty levels that are spread over fewer than ten atoms.", "run_times": ["r²SCAN and HSE06 on the channel's crystal in our DFT code (8 atoms): 26 s on 16 vCPUs (Intel Xeon).", "melt and quench of the insulator on the channel with PET-MAD, 10 runs (216 atoms): 497 to 1,253 s each on 16 vCPUs (AMD EPYC, Intel Xeon).", "r²SCAN relaxation of the stack in our DFT code, 10 runs (216 atoms): 117 to 337 s each on 16 vCPUs (AMD EPYC, Intel Xeon).", "melt, quench and vibrations of the glass with PET-MAD, on its energy's gradient, 6 runs (101 atoms): 2,074 to 4,147 s each on 4 vCPUs (AMD EPYC, Intel Xeon).", "r²SCAN relaxation of the glass in our DFT code, 6 runs (101 atoms): 94 to 282 s each on 16 vCPUs (AMD EPYC, Intel Xeon).", "levels of the glass in our DFT code, once with HSE06 and twice with dielectric-dependent PBE0, 6 runs (101 atoms): 212 to 426 s each on 16 vCPUs (AMD EPYC, Intel Xeon)."]}